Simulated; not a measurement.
{"formula": "Mn2Pd3Al", "space_group": "P2/m", "property": "altermagnetism and spin splitting", "method": {"name": "r²SCAN", "program": "dft", "known_error": "Its classing of a given order agreed with a second analysis for all 137 antiferromagnets in our tests, so it is as sure as the calculated order and structure."}, "notes": ["The remaining notes are on the crystal's structure and ground state.", "r²SCAN can give a metal moments that are too large, or that the real one lacks, and can choose the wrong order.", "r²SCAN's large moments on Mn made several metals' volumes over 5% too large in our tests."], "structure": {"cell": {"a": 4.537, "b": 2.869, "c": 6.788, "beta": 98.52}, "sites": [["Mn", "2m", 0.1551, 0, 0.3424], ["Pd", "1b", 0, 0.5, 0], ["Pd", "2n", 0.3559, 0.5, 0.6802], ["Al", "1d", 0.5, 0, 0]], "relaxed_in": "r²SCAN", "starting_structure": "a calculated one from the Alexandria database"}, "values": {"is_altermagnet": false, "largest_spin_moment_within_a_sphere_μB": 4.09}, "ground_state": {"method": "r²SCAN", "program": "dft", "energy_above_hull_meV_per_atom": 16, "magnetic_order": "antiferromagnetic"}, "notes_on_the_results": {"notes": ["In the calculated order, spins are opposed in all of the Mn–Mn pairs at 2.73 Å and in all at 2.87 Å. The real crystal's pattern can be another.", "It isn't an altermagnet, since a translation takes one spin's atoms to the other's, which makes the two spins' bands the same at every k-point. None of the orders that were searched is one.", "The remaining notes are on the crystal's structure and ground state.", "The crystal's relaxation began in space group Cmmm with 6 atoms in the primitive cell, and didn't keep that symmetry."]}}